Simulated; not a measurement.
{"formula": "NaCu3O2", "space_group": "Ibam", "property": "Bader charges", "method": {"name": "r²SCAN, with Bader's analysis of the density", "program": "our DFT code", "known_error": "In our tests on over 100 crystals, our DFT code's and VASP's mean charges of an element differed by 0.01 e in the median, and by about 0.3 e at most, in perchlorates, where our DFT code's match a calculation with all the electrons."}, "notes": ["A Bader charge is not an oxidation state: in a salt it's usually smaller, and in an alloy it also counts how the atoms share the space.", "Our own script averages the atoms' charges, and gives any maximum of the density on a bond between two like atoms of a non-metal or metalloid to those atoms.", "The remaining notes are on the crystal's structure and ground state.", "r²SCAN binds monovalent Cu in oxides too weakly against divalent Cu and the metal, by about 0.1 eV for each Cu atom in our test against measurement. So it makes Cu₂O unstable against CuO and Cu, though the real one is stable.", "r²SCAN puts Cu's and Ag's filled d levels too high, so such a compound's gap is typically 0.8 to 1.5 eV too narrow, and can close."], "caution": "The crystal's structure or ground state is in some doubt; see the notes after the results.", "values": {"mean_charges_e": {"Na": 0.85, "Cu": 0.52, "O": -1.2}, "mean_basin_volumes_Å3": {"Na": 7.6, "Cu": 14.7, "O": 12.2}}, "structure": {"cell": {"a": 5.839, "b": 9.517, "c": 5.483}, "sites": [["Na", "4a", 0, 0, 0.25], ["Cu", "4d", 0.5, 0, 0], ["Cu", "8e", 0.25, 0.25, 0.25], ["O", "8j", 0.2436, 0.1194, 0]], "relaxed_in": "r²SCAN", "starting_structure": "a calculated one from the Materials Project"}, "ground_state": {"method": "r²SCAN", "program": "our DFT code", "energy_above_hull_meV_per_atom": 61, "magnetic_order": "none"}, "notes_on_the_results": {"notes": ["The remaining notes are on the crystal's structure and ground state.", "Learned potentials relaxed some other structures of this formula and put them higher, and DFT didn't calculate them, so one may still be lower."]}, "run_times": {"this_property": ["Our DFT code, r²SCAN single point with Bader charges (12 atoms, 245 k-points): 26 s on 4 vCPUs (Intel Xeon)."]}}